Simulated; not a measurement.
{"film": "amorphous In–Ga–Zn oxide (In:Ga:Zn = 5:1:3)", "defect": "one added H", "method": "Plane-wave PAW DFT in VASP 6.6.1, with the potentials In_d, Ga_d_GW, Zn, O and H, at 450 eV, in a periodic amorphous cell of about 72 metal atoms, made self-consistent at the one k-point (¼, ¼, ¼). Each run begins with a rough one in PBEsol, which in a charged cell gives a BRMIX warning, as it starts from neutral atoms. Every run is a single point at a structure that r²SCAN relaxed in our DFT code, in a cell that a learned potential had quenched. A defect's structure is a minimum from a search about one site. It needn't be the lowest there, nor its charge the stable one. The cell has one defect for about 100 O, and a uniform background cancels any charge. Its O are matched to the perfect film's by the least movement, which also names any vacant site, and a distance from the defect is from the nearest of that site and its H. The O K edge is the absorption of X-rays by one O's 1s electron, in the dipole approximation, as the mean of three polarisations. The cell is made self-consistent, without spin, with a whole 1s electron or half of one taken from that O and from the cell, in the meta-GGA r²SCAN or LAK. With that density held, the empty levels are found at four special k-points. A line's energy is its level, plus the cost in total energy of the whole hole in the same functional, plus one constant for each method, which puts crystalline ZnO's highest peak at 537.6 eV, the median of seven published spectra, which span 1.1 eV. Lines are Gaussians, 1 eV wide at half height, and there are no vibrations or excitations of a second electron. Everything is for 528 to 548 eV. The edge is where the cross-section first reaches 0.25 Mb, the mean energy is weighted by it, and a peak is a maximum that stands out by 3% of the highest. An initial-state shift is the depth of r²SCAN's 1s level with no hole, less the mean in the perfect cell. For that, the levels of the half of the atoms that lie furthest from the defect are aligned with the perfect cell's. The O is the hydroxyl's, or at a vacancy the one within 4 Å whose level the vacancy changes most, up or down. It's compared with the O at the same site of the perfect film. A film's spectrum would be the mean over all its O. The initial-state shifts aren't corrected for the charged defect's periodic images or background. In, Ga and Zn count as bonded to O within 2.65, 2.35 and 2.5 Å, and to H within 2.45, 2.2 and 2.25, and H to O within 1.3.", "film's_making": "The film is modelled by 6 cubic, periodic and stoichiometric cells of 168 atoms, with no surface and no hydrogen of their own. A learned potential cooled each from a melt, at 10 K/ps from 1,900 to 700 K, at no pressure. 2 more of this film's cells were dropped for beginning to crystallise. r²SCAN relaxed the cells to zero pressure, though a cube keeps a shear stress of about 1 GPa, and aged them: it put a vacancy (neutral, and +2) or a proton at each O, or a hydride beside each metal atom, relaxed, undid that and relaxed again, and kept any form that was over 0.04 eV lower with no O–O or metal–metal bond. A wider search can still find lower ones. A sputtered or ALD film isn't made so, and its structure may differ.", "known_errors": "At three sites in r²SCAN with a whole hole, a 3×3×3 mesh in place of the four k-points changed the cross-section by 1% on average, and moved the edge and peaks by at most 0.1 eV, though a faint peak can come or go. No larger cell was tried, and no second code has repeated a spectrum.", "lab_check": "Six measured peaks of crystalline β-Ga₂O₃, In₂O₃ and Mg(OH)₂ were compared with our nearest ones. On the scale that we had fixed beforehand, from the highest peaks of ZnO and MgO, r²SCAN's with a whole hole were 1.0 eV off on average, or 30% of the peaks' spacing, which misses our bar of 15%. That matched different peaks of MgO, so after seeing the spectra we set the scale here on ZnO alone. On it the miss is 0.5 eV (15%) with a whole hole in either functional, which is no fresh test. Half a hole does as well on the oxides, but gives no separate first peak in the hydroxide. The heights weren't checked, and we found no measured spectrum of a film like these or of a defect.", "series": "O K edges: added H atoms in amorphous In–Ga–Zn oxide (In:Ga:Zn = 5:1:3)", "cell": {"name": "cell 4, site 110", "atoms_with_no_defect": "In40 Ga8 Zn24 O96", "side_Å": 13.02, "film's_density_g/cm³": 6.31}, "charge": "+1", "hydrogen_is": "a hydroxyl", "atoms_within_4_Å_of_the_defect_or_described_below,_by_their_numbers_in_this_cell,_xyz_in_Å": "H 168: 0.00 0.00 0.00; O 88: 0.07 -0.99 0.14; O 108: -0.54 1.55 -0.07; Zn 48: -2.16 0.86 0.66; In 3: -0.94 -2.21 -1.33; O 110: -2.59 -0.81 -0.47; O 148: 2.77 -0.29 0.34; In 14: -0.56 -1.54 2.37; In 30: 0.94 2.54 1.02; O 105: 0.92 0.45 -2.71; In 5: 1.87 -2.20 0.21; In 36: -0.09 2.22 -2.09; In 10: 2.61 0.30 -1.60; O 80: 1.30 1.12 2.60; O 158: -2.17 -0.24 2.29; O 165: 1.88 2.43 -0.95; O 131: 1.41 -2.06 2.41; O 93: -1.45 -1.14 -3.11; O 72: 0.34 -3.63 -0.37; O 151: -1.67 -3.07 1.48; O 79: -2.29 2.01 -2.33; In 8: -3.10 -0.10 -2.36; O 125: 2.84 -2.08 -1.79", "about_this_form": ["The film doesn't go back once this defect is undone, so its changes include a lasting rearrangement."], "O": "atom 88", "is": "a hydroxyl's O", "neighbours_(and_how_many_O_each_metal_has)": "In at 2.16 Å (6 O), In at 2.17 Å (6 O), In at 2.38 Å (5 O); H at 1.003 Å", "from_the_defect_Å": 1.0, "in_the_perfect_film": "In at 2.12 Å (6 O), In at 2.15 Å (5 O), In at 2.27 Å (6 O), In at 2.29 Å (6 O)", "moved_from_there_Å": 2.19, "initial-state_shift_in_r²SCAN_eV": 0.17, "of_which_the_change_from_the_perfect_film_eV": 0.78, "absorption_in_the_perfect_film": {"cross-section_in_Mb_at_every_0.5_eV_from_528_eV": {"r²SCAN, whole hole": "0.00 0.00 0.00 0.00 0.02 0.06 0.17 0.35 0.56 0.80 1.05 1.12 0.87 0.53 0.38 0.37 0.36 0.35 0.44 0.61 0.76 0.78 0.76 0.75 0.77 0.74 0.63 0.56 0.52 0.50 0.47 0.43 0.39 0.34 0.33 0.34 0.35 0.34 0.31 0.29 0.29", "r²SCAN, half a hole": "0.00 0.00 0.00 0.02 0.05 0.11 0.23 0.37 0.54 0.79 1.16 1.27 0.96 0.64 0.52 0.45 0.39 0.42 0.54 0.70 0.80 0.81 0.80 0.89 0.99 0.93 0.80 0.71 0.67 0.63 0.60 0.54 0.46 0.41 0.40 0.40 0.42 0.39 0.36 0.34 0.34", "LAK, whole hole": "0.00 0.00 0.00 0.01 0.02 0.08 0.20 0.38 0.58 0.80 1.00 1.04 0.82 0.52 0.37 0.36 0.34 0.34 0.43 0.58 0.71 0.73 0.71 0.70 0.74 0.72 0.62 0.56 0.53 0.50 0.47 0.43 0.38 0.34 0.33 0.33 0.34 0.33 0.31 0.29 0.29"}, "peaks_in_eV_(and_Mb)": {"r²SCAN, whole hole": "533.3 (1.13), 538.3 (0.79)", "r²SCAN, half a hole": "533.3 (1.29), 540.0 (0.99)", "LAK, whole hole": "533.3 (1.06), 538.3 (0.74), 540.2 (0.75)"}, "edge_eV": {"r²SCAN, whole hole": 531.24, "r²SCAN, half a hole": 531.07, "LAK, whole hole": 531.15}, "mean_energy_eV": {"r²SCAN, whole hole": 538.5, "r²SCAN, half a hole": 538.64, "LAK, whole hole": 538.5}}, "absorption_with_the_defect": {"cross-section_in_Mb_at_every_0.5_eV_from_528_eV": {"r²SCAN, whole hole": "0.00 0.00 0.00 0.00 0.00 0.00 0.00 0.02 0.05 0.12 0.27 0.51 0.68 0.67 0.64 0.57 0.57 0.61 0.66 0.74 0.84 0.92 0.99 1.16 1.28 1.21 0.91 0.64 0.53 0.45 0.42 0.38 0.33 0.35 0.40 0.41 0.41 0.45 0.47 0.42 0.37", "r²SCAN, half a hole": "0.00 0.00 0.00 0.00 0.00 0.01 0.02 0.04 0.08 0.16 0.28 0.50 0.71 0.79 0.71 0.53 0.45 0.48 0.53 0.58 0.69 0.76 0.81 0.91 1.09 1.37 1.43 1.20 0.92 0.75 0.65 0.53 0.47 0.51 0.52 0.49 0.51 0.55 0.53 0.48 0.46", "LAK, whole hole": "0.00 0.00 0.00 0.00 0.00 0.00 0.00 0.01 0.04 0.11 0.24 0.45 0.64 0.64 0.64 0.62 0.62 0.64 0.65 0.73 0.84 0.89 0.93 1.08 1.21 1.18 0.94 0.65 0.52 0.45 0.41 0.39 0.34 0.34 0.39 0.41 0.40 0.43 0.46 0.43 0.38"}, "peaks_in_eV_(and_Mb)": {"r²SCAN, whole hole": "534.1 (0.69), 540.1 (1.28), 546.9 (0.47)", "r²SCAN, half a hole": "534.5 (0.79), 540.8 (1.45), 546.6 (0.55)", "LAK, whole hole": "534.2 (0.65), 540.2 (1.22), 547.0 (0.46)"}, "edge_eV": {"r²SCAN, whole hole": 532.94, "r²SCAN, half a hole": 532.9, "LAK, whole hole": 533.02}, "mean_energy_eV": {"r²SCAN, whole hole": 539.73, "r²SCAN, half a hole": 540.21, "LAK, whole hole": 539.75}}, "change_from_the_perfect_film_eV": {"edge": {"r²SCAN, whole hole": 1.69, "r²SCAN, half a hole": 1.83, "LAK, whole hole": 1.87}, "mean energy": {"r²SCAN, whole hole": 1.23, "r²SCAN, half a hole": 1.57, "LAK, whole hole": 1.25}}, "run_times": ["r²SCAN ground state, with core levels and field gradients, in VASP, 2 runs (168 to 169 atoms): 608 to 646 s each on 16 vCPUs (AMD EPYC, Intel Xeon).", "r²SCAN single point with a core hole, and its absorption at that density, in VASP, 2 runs (168 to 169 atoms): 2,079 to 2,186 s each on 16 vCPUs (AMD EPYC, Intel Xeon).", "r²SCAN single point with half a core hole, and its absorption at that density, in VASP, 2 runs (168 to 169 atoms): 2,503 to 3,073 s each on 16 vCPUs (AMD EPYC).", "LAK single point with a core hole, and its absorption at that density, in VASP, 2 runs (168 to 169 atoms): 1,959 to 2,514 s each on 16 vCPUs (AMD EPYC).", "LAK ground state, with core levels and field gradients, in VASP, 2 runs (168 to 169 atoms): 811 to 1,178 s each on 16 vCPUs (AMD EPYC, Intel Xeon)."]}